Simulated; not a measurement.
{"material": "amorphous Si₈₃Li₁₇ oxide", "nominal_atomic_percent": {"Li": 6.19, "O": 63.57, "Si": 30.24}, "how_its_cells_were_made": "The learned potential PET-MAD-S 1.6 cooled 6 melts of about 99 atoms (starting temperature 4400 to 4500 K) at 120 K/ps, with its pressure corrected to DFT's, to 45% of their starting temperature, and then to 300 K in a few ps. VASP, in r²SCAN+rVV10 without spin, then relaxed each glass's atoms and volume at 0 K. Springs kept the hot anions from pairing. So fast a quench leaves more disorder than a real glass has, and the composition may really crystallise or unmix.", "cell": "Number 5 of 6. One cell's values scatter about the glass's.", "atoms_in_the_cell": {"Li": 6, "O": 63, "Si": 30}, "structure": {"method": "A learned potential's quench, last relaxed in r²SCAN+rVV10 by our DFT code.", "cubic_cell_side_angstrom": 11.218, "positions_angstrom": {"Li": [[1.09, 2.94, 2.64], [3.0, 5.7, 9.0], [5.61, 0.81, 8.46], [0.72, 5.81, 0.79], [0.86, 7.0, 9.91], [1.56, 8.5, 8.14]], "O": [[3.9, 3.76, 0.81], [1.78, 5.2, 5.68], [8.55, 9.83, 9.37], [1.41, 4.19, 1.49], [7.79, 6.85, 10.57], [2.21, 0.81, 2.88], [8.1, 2.07, 5.94], [9.76, 4.68, 9.42], [4.62, 10.11, 3.99], [3.77, 9.1, 10.95], [4.1, 8.48, 8.32], [0.22, 9.44, 5.98], [2.14, 2.89, 4.4], [5.93, 6.92, 1.28], [6.67, 0.28, 4.8], [9.34, 0.09, 4.76], [8.69, 1.17, 0.79], [1.68, 10.12, 1.1], [4.3, 8.19, 5.7], [2.51, 9.71, 6.88], [10.63, 6.9, 11.07], [2.73, 0.15, 10.27], [8.96, 5.1, 0.74], [6.17, 4.76, 0.02], [5.94, 2.66, 7.4], [1.29, 1.36, 8.45], [10.92, 4.57, 7.09], [8.78, 7.67, 1.58], [4.95, 10.59, 6.6], [4.24, 7.72, 3.06], [2.26, 9.12, 4.33], [4.4, 4.58, 8.65], [2.12, 2.76, 10.5], [1.71, 0.39, 5.35], [8.03, 3.04, 10.36], [5.26, 7.05, 10.05], [9.38, 8.63, 7.16], [5.94, 9.62, 9.51], [10.42, 11.0, 7.88], [1.39, 9.0, 9.86], [4.17, 1.25, 4.77], [3.92, 1.85, 8.71], [6.77, 8.66, 2.94], [10.64, 0.73, 10.24], [1.35, 6.61, 7.94], [3.44, 3.25, 6.57], [7.96, 10.87, 7.01], [5.82, 3.99, 2.63], [10.05, 2.36, 8.19], [8.26, 4.16, 7.33], [2.17, 5.48, 10.64], [9.59, 8.68, 4.46], [4.09, 4.73, 4.48], [7.31, 9.66, 0.51], [10.92, 6.83, 5.85], [6.54, 4.06, 5.24], [8.89, 10.16, 2.45], [6.2, 6.23, 3.87], [10.4, 3.05, 0.21], [6.14, 2.25, 0.77], [0.04, 1.04, 1.57], [0.14, 10.37, 3.3], [6.97, 0.6, 10.12]], "Si": [[3.83, 8.72, 4.22], [1.63, 10.01, 5.55], [2.6, 1.33, 4.37], [9.74, 3.94, 7.97], [8.05, 0.51, 5.63], [2.39, 4.12, 0.23], [4.06, 9.23, 6.92], [5.65, 4.72, 4.06], [2.87, 4.08, 5.32], [7.18, 3.28, 6.5], [10.25, 1.47, 0.4], [4.75, 8.55, 9.81], [7.43, 1.79, 11.16], [2.3, 9.87, 10.79], [9.1, 10.07, 7.87], [7.94, 9.01, 1.86], [9.27, 4.02, 10.81], [10.3, 8.29, 5.87], [7.25, 10.2, 10.23], [9.81, 10.13, 3.75], [1.05, 11.12, 2.16], [2.51, 1.56, 9.52], [5.46, 3.73, 1.06], [6.32, 6.34, 11.04], [9.15, 6.7, 0.32], [5.81, 7.37, 2.79], [0.68, 5.83, 6.73], [4.42, 3.24, 7.88], [10.93, 1.09, 8.68], [5.13, 11.19, 5.05]]}}, "density": {"method": "The volume that VASP's r²SCAN+rVV10 gave after the learned potential's quench.", "known_error": "It was 4% from the measured density (root mean square) in 45 oxide glasses and dense films.", "g_per_cm3": 2.23}, "thermal_conductivity": {"method": "Calculated by the harmonic theory of Allen and Feldman, in r²SCAN+rVV10 without spin, by our plane-wave PAW DFT code. That relaxed the cell's atoms again at its volume, to 0.003 eV/Å, and found its force constants by perturbation theory, at 500 eV and Γ. They were interpolated to 4×4×4 wavevectors, with the long-ranged forces of the Born charges. A mode's diffusivity sums its couplings to the others by the heat flux, and we gave that sum's delta function a Gaussian's standard deviation of 1.5 meV, which is four spacings of the lower half of the modes. The modes have Bose–Einstein statistics, and the structure is frozen at every temperature. Anharmonicity, the long free paths of sound waves, any electrons' heat and a film's interfaces are left out.", "known_error": "It usually reads low, and it failed its check on films. For about 55 bulk oxide glasses at room temperature, it gave a median 0.8 of the measured value, and 0.65 to 1.1 for eight in ten. About a quarter of those were measured as diffusivities, which we multiplied by our own heat capacities. For 19 oxide and nitride films the median was 0.8 too, but that range was 0.5 to 1.6, and it predicted the changes between one laboratory's films no better than assuming none. In–Zn and In–Ga–Zn oxides read 0.45 to 0.75, and no oxide of Hf or Zr could be checked. Other temperatures are nearly unchecked, and the cold values can be much lower still, as Si₃N₄'s was at 100 K.", "at_300_k_w_per_m_k": 0.911, "along_x_y_and_z_at_300_k_w_per_m_k": [0.989, 0.87, 0.874], "by_temperature_w_per_m_k": {"100 K": 0.444, "150 K": 0.624, "200 K": 0.751, "250 K": 0.842, "300 K": 0.911, "400 K": 1.0, "500 K": 1.06, "600 K": 1.1}}, "dielectric_response": {"method": "Perturbation theory in r²SCAN+rVV10 by our DFT code, on a shifted 2×2×2 mesh, with the ions' part from the harmonic modes at Γ. One soft mode can dominate that part in a cell.", "known_error": "These weren't themselves checked against measurements. In 356 oxide cells both constants were a median 2% above those of a method in VASP, whose static constant erred by about 25% against measured oxides. That one was 1.6 to 1.8 times too high for five of nine films with much La or Zr, and only 0.4 to 0.6 of the four highest measured constants, those of Nb₂O₅, SrTa₂O₆, LaLuO₃ and a bismuth borate.", "electronic_dielectric_constant": 2.18, "static_dielectric_constant": 4.51, "mean_born_charges_e": {"Li": 1.04, "O": -1.6, "Si": 3.16}}, "run_times": ["r²SCAN+rVV10 relaxation, perturbation theory with a field and Allen–Feldman sums in our DFT code (99 atoms): 701 s on 16 vCPUs (Intel Xeon)."]}